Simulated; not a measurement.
{"formula": "La3Sc2Zn3", "space_group": "Immm", "property": "electric field gradients and quadrupole couplings", "method": {"name": "r²SCAN", "program": "dft", "known_error": "These runs use the DFT code's usual PAW data, as the ground state did."}, "notes": ["The gradients are for atoms at rest. Vzz is the tensor's principal value of largest size. A coupling is the size of eQVzz/h, for the isotope's tabulated quadrupole moment Q (Stone, IAEA, INDC(NDS)-0833, 2021). A site's number counts its element's sites in the structure's order.", "The gradients are those of the magnetic state, whose order, uneven filling of the orbitals or slight distortion can give a site a gradient or an asymmetry that the structure's symmetry forbids. Where it makes a site's atoms differ, the largest is given. An NQR line leaves out the hyperfine field of that order, which would split it."], "caution": "Some of these results are doubtful; see the notes after them.", "structure": {"cell": {"a": 3.612, "b": 5.338, "c": 21.46}, "sites": [["La", "2a", 0, 0, 0], ["La", "4j", 0.5, 0, 0.3777], ["Sc", "4i", 0, 0, 0.2343], ["Zn", "2c", 0.5, 0.5, 0], ["Zn", "4j", 0.5, 0, 0.1339]], "relaxed_in": "r²SCAN", "starting_structure": "a calculated one from the Alexandria database"}, "values": {"sites": {"La1": {"Vzz_1e21_V_per_m2": -1.8, "asymmetry": 0.7, "isotope": "139La", "quadrupole_coupling_size_MHz": 8.99, "highest_NQR_line_MHz": 1.83}, "La2": {"Vzz_1e21_V_per_m2": 5.73, "asymmetry": 0.92, "isotope": "139La", "quadrupole_coupling_size_MHz": 28.5, "highest_NQR_line_MHz": 5.56}, "Sc": {"Vzz_1e21_V_per_m2": -1.1, "asymmetry": 0.19, "Vzz_axis": "along a", "isotope": "45Sc", "quadrupole_coupling_size_MHz": 5.84, "highest_NQR_line_MHz": 1.25}, "Zn1": {"Vzz_1e21_V_per_m2": -1.44, "asymmetry": 0.78, "isotope": "67Zn", "quadrupole_coupling_size_MHz": 4.24, "highest_NQR_line_MHz": 1.16}, "Zn2": {"Vzz_1e21_V_per_m2": -0.44, "asymmetry": 0.28, "isotope": "67Zn", "quadrupole_coupling_size_MHz": 1.29, "highest_NQR_line_MHz": 0.381}}}, "ground_state": {"method": "r²SCAN", "program": "dft", "energy_above_hull_meV_per_atom": 67, "magnetic_order": "antiferromagnetic", "kind_of_order_is_decided_in_this_method": false}, "notes_on_the_results": {"notes": ["At La1, La2, Zn1 and Zn2, a coarser mesh of k-points may change the gradient by up to a quarter, or by 0.04 × 10²¹ V/m² where it is small.", "Where the asymmetry is near 1, Vzz's sign and axis say little.", "The remaining notes are on the crystal's structure and ground state.", "The magnetic order is undecided, since the lowest states are too close to rank with confidence. DFT often gives a metal weak moments that the real one lacks, so this one's may not be real."]}, "run_times": {"this_property": ["r²SCAN single point with electric field gradients (16 atoms, 480 k-points, spin-polarised): 7.2 min on 16 vCPUs (Intel Xeon).", "r²SCAN single point with electric field gradients on a coarser k-mesh as a check (16 atoms, 225 k-points, spin-polarised): 86 s on 16 vCPUs (Intel Xeon).", "Together these used 2.3 vCPU-hours."]}}